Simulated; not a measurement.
{"formula": "HfCrSi", "space_group": "Pnma", "property": "shifts of the vibrations at Γ with pressure", "method": {"name": "harmonic modes at Γ, from force constants by displacements in r²SCAN, in cells with 2% less and more volume, with the shape and atoms relaxed, in the same magnetic order", "program": "The DFT code, with our own scripts for the modes and their slopes", "known_error": "In our only test on a metal, Sb, the slope was nearly twice the measured one, while in 14 insulators without moments, half of 62 measured slopes, all under 10 cm⁻¹ per GPa, were met within 0.4."}, "notes": ["A Grüneisen parameter is −d ln ν/d ln V, and a slope is that times the frequency over the bulk modulus, both at zero pressure and 0 K.", "In our tests, two codes' Grüneisen parameters differed by up to 0.15 for lines above 170 cm⁻¹, and mostly by up to 0.4 for those from 90 to 150, and none under 90 was compared. For a line near 90 cm⁻¹ that pressure softens fast, they were −5.9 and −4.4.", "In our tests on 20 non-magnetic metals in r²SCAN, 1.5 times the k-points along each axis changed the highest line's Grüneisen parameter by 3% or less in 18, and by 10 and 14% in the other two.", "The k-points can move a metal's low modes far: in our tests a denser mesh raised one by half in one metal, and made a large imaginary one real in another.", "The values leave out spin–orbit coupling.", "The remaining notes are on the crystal's structure and ground state.", "r²SCAN puts the magnetic metals Cr, Fe and Co too low in energy beside many of their compounds, so one that has been made can seem unstable, most of all where that element is among its competing phases.", "r²SCAN can give a metal moments that are too large, or that the real one lacks, and can choose the wrong order.", "r²SCAN's large moments on Cr made several metals' volumes over 5% too large in our tests."], "caution": "Some of these results are doubtful; see the notes after them.", "structure": {"cell": {"a": 6.634, "b": 3.645, "c": 7.854}, "sites": [["Hf", "4c", 0.034, 0.25, 0.1701], ["Cr", "4c", 0.1316, 0.25, 0.5587], ["Si", "4c", 0.2624, 0.25, 0.8638]], "relaxed_in": "r²SCAN", "starting_structure": "a calculated one from the Materials Project"}, "values": {"highest_mode_slope_cm-1_per_GPa": 4.2, "highest_mode_gruneisen_parameter": 1.43, "least_gruneisen_parameter_of_modes_from_50_cm-1": 1.0, "modes": [{"frequency_cm-1": 103, "symmetry": "Ag", "allowed_in": "Raman", "gruneisen_parameter": 1.0, "slope_cm-1_per_GPa": 0.8, "kinetic_energy_and_motion": "Hf 87%"}, {"frequency_cm-1": 109, "symmetry": "B1g", "allowed_in": "Raman", "gruneisen_parameter": 1.4, "slope_cm-1_per_GPa": 1.1, "kinetic_energy_and_motion": "Hf 92%"}, {"frequency_cm-1": 115, "symmetry": "Ag", "allowed_in": "Raman", "gruneisen_parameter": 1.1, "slope_cm-1_per_GPa": 0.9, "kinetic_energy_and_motion": "Hf 85%"}, {"frequency_cm-1": 122, "symmetry": "B3u", "allowed_in": "infrared", "gruneisen_parameter": 1.4, "slope_cm-1_per_GPa": 1.3, "kinetic_energy_and_motion": "Hf 99%"}, {"frequency_cm-1": 124, "symmetry": "B1u", "allowed_in": "infrared", "gruneisen_parameter": 1.6, "slope_cm-1_per_GPa": 1.5, "kinetic_energy_and_motion": "Hf 88%"}, {"frequency_cm-1": 127, "symmetry": "B2g", "allowed_in": "Raman", "gruneisen_parameter": 1.5, "slope_cm-1_per_GPa": 1.5, "kinetic_energy_and_motion": "Hf 99%"}, {"frequency_cm-1": 133, "symmetry": "Au", "allowed_in": "neither Raman nor infrared", "gruneisen_parameter": 1.8, "slope_cm-1_per_GPa": 1.8, "kinetic_energy_and_motion": "Hf 99%"}, {"frequency_cm-1": 139, "symmetry": "B3g", "allowed_in": "Raman", "gruneisen_parameter": 1.8, "slope_cm-1_per_GPa": 1.9, "kinetic_energy_and_motion": "Hf 99%"}, {"frequency_cm-1": 144, "symmetry": "B2g", "allowed_in": "Raman", "gruneisen_parameter": 1.8, "slope_cm-1_per_GPa": 1.9, "kinetic_energy_and_motion": "Hf 98%"}, {"frequency_cm-1": 179, "symmetry": "B3u", "allowed_in": "infrared", "gruneisen_parameter": 1.27, "slope_cm-1_per_GPa": 1.7, "kinetic_energy_and_motion": "Cr 65%, Hf 25%"}, {"frequency_cm-1": 184, "symmetry": "Au", "allowed_in": "neither Raman nor infrared", "gruneisen_parameter": 1.61, "slope_cm-1_per_GPa": 2.2, "kinetic_energy_and_motion": "Cr 89%"}, {"frequency_cm-1": 186, "symmetry": "B3g", "allowed_in": "Raman", "gruneisen_parameter": 1.37, "slope_cm-1_per_GPa": 1.9, "kinetic_energy_and_motion": "Cr 86%"}, {"frequency_cm-1": 187, "symmetry": "Ag", "allowed_in": "Raman", "gruneisen_parameter": 1.54, "slope_cm-1_per_GPa": 2.2, "kinetic_energy_and_motion": "Cr 68%, Hf 16%, Si 15%"}, {"frequency_cm-1": 195, "symmetry": "B1u", "allowed_in": "infrared", "gruneisen_parameter": 1.41, "slope_cm-1_per_GPa": 2.1, "kinetic_energy_and_motion": "Cr 51%, Hf 33%, Si 17%"}, {"frequency_cm-1": 195, "symmetry": "B2u", "allowed_in": "infrared", "gruneisen_parameter": 1.74, "slope_cm-1_per_GPa": 2.6, "kinetic_energy_and_motion": "Cr 69%, Hf 27%"}, {"frequency_cm-1": 198, "symmetry": "B1g", "allowed_in": "Raman", "gruneisen_parameter": 1.66, "slope_cm-1_per_GPa": 2.5, "kinetic_energy_and_motion": "Cr 89%"}, {"frequency_cm-1": 204, "symmetry": "B1u", "allowed_in": "infrared", "gruneisen_parameter": 1.4, "slope_cm-1_per_GPa": 2.1, "kinetic_energy_and_motion": "Cr 90%"}, {"frequency_cm-1": 207, "symmetry": "B2g", "allowed_in": "Raman", "gruneisen_parameter": 1.55, "slope_cm-1_per_GPa": 2.4, "kinetic_energy_and_motion": "Cr 91%"}, {"frequency_cm-1": 236, "symmetry": "Ag", "allowed_in": "Raman", "gruneisen_parameter": 1.87, "slope_cm-1_per_GPa": 3.3, "kinetic_energy_and_motion": "Cr 81%"}, {"frequency_cm-1": 248, "symmetry": "B3u", "allowed_in": "infrared", "gruneisen_parameter": 1.49, "slope_cm-1_per_GPa": 2.8, "kinetic_energy_and_motion": "Cr 98%"}, {"frequency_cm-1": 267, "symmetry": "B2g", "allowed_in": "Raman", "gruneisen_parameter": 1.61, "slope_cm-1_per_GPa": 3.2, "kinetic_energy_and_motion": "Cr 97%"}, {"frequency_cm-1": 315, "symmetry": "B2g", "allowed_in": "Raman", "gruneisen_parameter": 1.7, "slope_cm-1_per_GPa": 4.0, "kinetic_energy_and_motion": "Si 96%; stretches Cr–Si"}, {"frequency_cm-1": 325, "symmetry": "B3u", "allowed_in": "infrared", "gruneisen_parameter": 1.73, "slope_cm-1_per_GPa": 4.2, "kinetic_energy_and_motion": "Si 94%; stretches Cr–Si"}, {"frequency_cm-1": 346, "symmetry": "B1u", "allowed_in": "infrared", "gruneisen_parameter": 1.47, "slope_cm-1_per_GPa": 3.9, "kinetic_energy_and_motion": "Si 88%; stretches Cr–Si"}, {"frequency_cm-1": 358, "symmetry": "Ag", "allowed_in": "Raman", "gruneisen_parameter": 1.67, "slope_cm-1_per_GPa": 4.5, "kinetic_energy_and_motion": "Si 73%, Cr 24%; stretches Cr–Si"}, {"frequency_cm-1": 361, "symmetry": "Au", "allowed_in": "neither Raman nor infrared", "gruneisen_parameter": 1.57, "slope_cm-1_per_GPa": 4.3, "kinetic_energy_and_motion": "Si 90%; stretches Cr–Si"}, {"frequency_cm-1": 364, "symmetry": "B1g", "allowed_in": "Raman", "gruneisen_parameter": 1.59, "slope_cm-1_per_GPa": 4.4, "kinetic_energy_and_motion": "Si 87%; stretches Cr–Si"}, {"frequency_cm-1": 366, "symmetry": "B3g", "allowed_in": "Raman", "gruneisen_parameter": 1.63, "slope_cm-1_per_GPa": 4.5, "kinetic_energy_and_motion": "Si 87%; stretches Cr–Si"}, {"frequency_cm-1": 368, "symmetry": "B2g", "allowed_in": "Raman", "gruneisen_parameter": 1.4, "slope_cm-1_per_GPa": 3.9, "kinetic_energy_and_motion": "Si 89%; stretches Cr–Si"}, {"frequency_cm-1": 368, "symmetry": "B2u", "allowed_in": "infrared", "gruneisen_parameter": 1.57, "slope_cm-1_per_GPa": 4.4, "kinetic_energy_and_motion": "Si 86%; stretches Cr–Si"}, {"frequency_cm-1": 375, "symmetry": "Ag", "allowed_in": "Raman", "gruneisen_parameter": 1.36, "slope_cm-1_per_GPa": 3.9, "kinetic_energy_and_motion": "Si 83%; stretches Cr–Si"}, {"frequency_cm-1": 384, "symmetry": "B3u", "allowed_in": "infrared", "gruneisen_parameter": 1.47, "slope_cm-1_per_GPa": 4.3, "kinetic_energy_and_motion": "Si 83%; stretches Cr–Si"}, {"frequency_cm-1": 392, "symmetry": "B1u", "allowed_in": "infrared", "gruneisen_parameter": 1.43, "slope_cm-1_per_GPa": 4.2, "kinetic_energy_and_motion": "Si 77%, Cr 23%; stretches Cr–Si"}], "bulk_modulus_GPa": 132, "percent_change_of_axes_for_1_percent_of_volume": {"a": 0.25, "b": 0.48, "c": 0.27}}, "ground_state": {"method": "r²SCAN", "program": "dft", "energy_above_hull_meV_per_atom": 11, "magnetic_order": "antiferromagnetic"}, "notes_on_the_results": {"notes": ["If it's really a metal, free electrons largely hide the infrared lines.", "A separate calculation of its harmonic spectrum, by frozen waves, found no imaginary mode at its own wavevectors.", "The remaining notes are on the crystal's structure and ground state.", "The crystal lies 11 meV per atom above another structure of this formula, one built by analogy with a form of HfVSi, in space group P4/nmm."]}, "run_times": {"this_property": ["r²SCAN relaxation in a fixed cell, 6 runs (12 atoms, 480 k-points, spin-polarised): from 44 s (1 step) to 99 s (4 steps) on 16 vCPUs (AMD EPYC), summing to 8.0 min.", "r²SCAN finite-difference Γ-point phonons with their ground state, 3 runs (12 atoms, 480 k-points, spin-polarised): 29 to 30 min each on 16 vCPUs (AMD EPYC), summing to 89 min.", "Together these used 26 vCPU-hours."]}}